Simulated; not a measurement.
{"formula": "Sr4PbTe5", "space_group": "I4/mmm", "property": "band gap", "method": {"name": "HSE06, without phonons or spin–orbit coupling, but for the values that name the coupling", "program": "dft", "known_error": "In our tests on 56 compounds of Tl, Pb or Bi, HSE06 without spin–orbit coupling missed the measured gap by 0.5 eV on average, and was usually too wide."}, "notes": ["The change that spin–orbit coupling makes to the gap is from HSE06 made self-consistent with it.", "In our tests on 16 gaps under 4 eV, HSE06 with the coupling was 0.2 eV narrower than measured on average, and it can be 1 eV narrower in an ionic crystal.", "Coordinates of k are in the reciprocal axes of the conventional cell."], "values": {"band_gap_eV": 1.86, "gap_type": "direct", "valence_top_at": "zone-boundary point k = (0.5, 0, 0.5)", "conduction_bottom_at": "zone-boundary point k = (0.5, 0, 0.5)", "least_direct_gap_eV": 1.86, "band_gap_with_spin_orbit_eV": 1.16, "least_direct_gap_with_spin_orbit_eV": 1.16}, "structure": {"cell": {"a": 4.688, "c": 33.226}, "sites": [["Sr", "4e", 0, 0, 0.1998], ["Sr", "4e", 0, 0, 0.4008], ["Pb", "2a", 0, 0, 0], ["Te", "2b", 0, 0, 0.5], ["Te", "4e", 0, 0, 0.0989], ["Te", "4e", 0, 0, 0.3002]], "relaxed_in": "r²SCAN+rVV10", "starting_structure": "a calculated one from the Alexandria database"}, "ground_state": {"method": "r²SCAN+rVV10", "program": "dft", "energy_above_hull_meV_per_atom": 7, "band_gap_eV": 1.69, "band_gap_with_spin_orbit_eV": 1.0, "magnetic_order": "none"}, "run_times": {"this_property": ["HSE06 single point with band energies, 2 runs (10 atoms, 25 k-points): 6 s (bands at 1 k-point) and 9 s (bands at 6 k-points) on 16 vCPUs (AMD EPYC).", "HSE06+SOC single point with band energies (10 atoms, 25 k-points, bands at 1 k-point): 44 s on 32 vCPUs (Intel Xeon).", "Together these used 27 vCPU-minutes."]}}